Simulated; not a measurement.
{"formula": "Mn2ZrF8", "space_group": "I-4", "property": "lattice thermal conductivity", "of": {"temperature_K": 300}, "method": {"name": "harmonic phonons by finite displacements in r²SCAN+U", "program": "Our DFT code for the forces and phonopy 4.13 for the interpolation, with our own scripts for the force constants and sums", "known_error": "In our tests of r²SCAN, 11 of 136 crystals with a measured structure had an imaginary mode, and in 7 crystals whose lowest mode was at 20i to 73i cm⁻¹, VASP's lay within 9 cm⁻¹ of it."}, "notes": ["Wavevectors q are in the reciprocal axes of the conventional cell.", "The remaining notes are on the crystal's structure and ground state.", "In our tests on five chlorides and bromides, the gap in r²SCAN with a U was up to 1.5 eV too narrow. We have tested no fluoride, whose gap may be several eV too narrow.", "r²SCAN+U can choose the wrong magnetic order, or give one to a crystal that really has none."], "caution": "Some of these results are doubtful; see the notes after them.", "structure": {"cell": {"a": 4.996, "c": 10.87}, "sites": [["Mn", "4e", 0, 0, 0.3229], ["Zr", "2a", 0, 0, 0], ["F", "8g", 0.182, 0.189, 0.1682], ["F", "8g", 0.2241, 0.7627, 0.5612]], "relaxed_in": "r²SCAN+U (U = 1.7 eV on Mn)", "starting_structure": "a calculated one from the Open Quantum Materials Database"}, "values": {"conductivity_W_per_m_K": null}, "ground_state": {"method": "r²SCAN+U", "program": "our DFT code", "energy_above_hull_meV_per_atom": 0, "magnetic_order": "antiferromagnetic"}, "notes_on_the_results": {"notes": ["No conductivity was calculated, since the Boltzmann equation needs every phonon to be real.", "There are imaginary modes at 1 of the 4 wavevectors that were calculated. The lowest calculated mode is 35i cm⁻¹ at the zone-boundary point q = (0, 0, 1). It has 100% of its kinetic energy on F, and moves the atoms mostly perpendicular to c. F moves furthest. So the crystal would distort at 0 K, unless zero-point motion prevents it. Heat can make such a structure stable, which harmonic phonons can't show.", "The remaining notes are on the crystal's structure and ground state.", "The crystal's structure is within 0.1 Å of space group I-42m."]}, "run_times": {"this_property": ["Our DFT code, r²SCAN+U single point (22 atoms, 64 k-points, spin-polarised): 27 s on 4 vCPUs (AMD EPYC).", "Our DFT code, r²SCAN+U single point, 78 runs (spin-polarised): from 10 s (22 atoms, 64 k-points) to 37 s (44 atoms, 32 k-points) on 16 vCPUs (AMD EPYC), summing to 34 min.", "Our DFT code, PBEsol+U single point (22 atoms, 75 k-points, spin-polarised): 16 s on 4 vCPUs (AMD EPYC).", "Our DFT code, PBEsol+U relaxation, 2 runs (22 atoms, spin-polarised): 14 s (144 k-points, 2 steps) and 15 s (75 k-points, 7 steps) on 16 vCPUs (AMD EPYC).", "Our DFT code, PBEsol+U single point with band energies, 2 runs (22 atoms, 144 k-points, spin-polarised): 13 s (bands at 12 k-points) and 21 s (bands at 50 k-points) on 16 vCPUs (AMD EPYC).", "Our DFT code, PBEsol+U DFPT permittivity and Born charges with their ground state (22 atoms, 75 k-points, further k-points of its own for the field's response, spin-polarised): 24 s on 16 vCPUs (AMD EPYC).", "phonopy, phonon spectrum and thermal properties from given force constants (11 atoms): 6 s on 4 vCPUs (AMD EPYC).", "phonopy, phonon density of states from given force constants (11 atoms): 5 s on 4 vCPUs (AMD EPYC).", "Together these used 9.5 vCPU-hours."]}}